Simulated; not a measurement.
{"material": "amorphous SiO₂/largely crystalline HfO₂ with an oxide layer of 75% Na and 25% Sn", "family": "dipole layers between amorphous silica and largely crystalline hafnia", "design": {"dopant": "Sn", "codopant": "Na", "share": 75}, "added_cations_1e14_per_cm2": {"Na": 5.44, "Sn": 1.81}, "method": "Learned potentials made this structure. NEP89 quenched the two films, and PET-MAD relaxed them, and then, with every mass set to 25 u, melted the middle of the stack at 5000 K, held it at 3200 K for 4.5 ps, cooled it to 1400 K in 9 ps and then to 100 K, and relaxed it. r²SCAN at 500 eV (PAW, Γ point, dipole correction) then relaxed it for up to 12 steps, towards 0.12 eV/Å. Atoms tagged 0 stayed where the potentials put them, and those tagged 2 moved as one body. The undoped stacks' and crystalline oxides' values were calculated beforehand in the DFT code, with the same PAW files. A threshold shift is the vacuum step of a blank, which is the same stack with a layer of HfO₂, less this stack's.", "check_against_measurements": "This method missed its check: for six elements, differences between mean shifts were 0.32 V off, where 0.25 was allowed and predicting no change gives 0.44. That supports a large change's direction, and not its size. The other quantities are unchecked. No measured shift was compared for Na. No measured shift was compared for Sn.", "limits": "There is no silicon channel, gate metal or fixed charge, and the layer was put at the interface by hand. The potentials have no explicit long-range electrostatics. PET-MAD's energies favour large dipoles more than r²SCAN's do, so it probably exaggerates differences between layers. The slab's free faces can set its gap. The melt's height is fixed by an assumed volume for each oxide, which the added thickness mostly repeats.", "note": "This is one small glass. Its step scatters from glass to glass by 0.6 to 1.2 V, depending on the layer, so only the mean of many is a prediction. A state's shares are as the DFT code divides it among the atoms, and another division would give other shares.", "zero_of_the_shifts": "The blank only adds HfO₂ to HfO₂, which should shift nothing, yet its vacuum step lies 0.26 ± 0.05 V from that of the stack with no layer, for an unknown cause. So the zero of these shifts is unsure by about that much, and those from the blank were mostly more negative than the measured ones.", "threshold_shift_of_all_cells_V": {"mean": -1.238, "standard_error": 0.077, "cells": 121, "mean_from_the_stack_with_no_layer": -0.966}, "r2SCAN": {"vacuum_step_hafnia_less_silica_eV": -0.467, "slab_gap_eV": 3.164, "highest_filled_state_shares": {"Si": 0.05, "O": 0.94, "Hf": 0.0, "Na": 0.01, "Sn": 0.0}, "lowest_empty_state_shares": {"Si": 0.01, "O": 0.55, "Hf": 0.13, "Na": 0.03, "Sn": 0.28}, "threshold_shift_V": -1.625, "largest_force_left_eV_per_angstrom": 0.116, "dopants": {"Na": {"effective_coordination_number": 3.72, "oxygen_bond_angstrom": 2.342, "share_of_its_oxygens_on_Si": 0.48, "share_of_its_oxygens_on_Hf": 0.57}, "Sn": {"effective_coordination_number": 5.45, "oxygen_bond_angstrom": 2.069, "share_of_its_oxygens_on_Si": 0.09, "share_of_its_oxygens_on_Hf": 0.91}}, "Si_O_Si_bridges": 45, "oxygens_on_one_Si": 6, "O_O_bonds": 0}, "structure_from_the_learned_potentials": {"cell_angstrom": [10.5, 10.5, 29.0], "elements": "Si O Si Si Si O O O O Si O O Si O O O O O Si O O Si O O Si Si O Si O Si O O O O Si O O Si O Si O O O Si Si O Si Si Si O Si O O O Si O O O O O O O O Si O O O O O Si O O O Hf Hf Hf Hf Hf Hf O Hf O Hf O O O O O Hf Hf O O O O Hf O O O Hf O O O O O Hf O O O O Hf Hf Hf Hf O O O O O O O O Hf O Hf O O O Hf O O O O Hf O O O O Hf O Hf O O Hf O Na O O Sn Na O Na Na O Na O O Sn Na O", "tags": "111101100011101111100011001001100010010001111001001111000110010000110111121221211111212122211222211112121211212212112211112112211122112222221222111111111111111", "positions_angstrom": [[9.129, 9.386, 13.231], [8.373, 10.485, 12.33], [6.797, 7.911, 12.197], [2.142, 7.026, 9.622], [8.864, 7.868, 6.581], [0.057, 9.015, 12.473], [0.79, 6.508, 12.657], [5.533, 2.681, 6.919], [7.373, 4.471, 6.279], [2.384, 2.802, 9.134], [3.961, 10.054, 14.14], [9.484, 4.323, 10.551], [5.028, 5.276, 12.026], [10.433, 10.126, 8.809], [4.281, 9.984, 10.536], [8.786, 1.216, 10.012], [9.747, 7.487, 10.468], [3.153, 1.715, 10.004], [8.307, 7.384, 9.688], [9.747, 3.645, 5.63], [7.304, 3.575, 8.723], [9.928, 2.061, 6.01], [6.074, 6.458, 12.439], [1.299, 5.679, 9.979], [4.35, 5.27, 9.038], [6.373, 3.944, 7.429], [1.884, 7.993, 10.915], [0.784, 9.171, 7.797], [3.167, 4.187, 8.919], [1.922, 5.338, 13.012], [1.338, 4.124, 12.071], [6.188, 0.344, 5.9], [8.029, 0.079, 7.745], [1.421, 7.861, 8.483], [0.602, 4.325, 10.643], [2.064, 2.247, 7.671], [4.922, 0.519, 8.252], [6.099, 2.382, 11.935], [10.311, 8.581, 6.66], [8.949, 4.845, 6.411], [3.718, 6.763, 9.118], [1.872, 4.959, 14.534], [7.017, 6.188, 17.911], [8.507, 4.54, 9.271], [4.56, 0.858, 9.858], [1.906, 10.106, 7.114], [2.13, 1.106, 6.538], [8.925, 1.393, 11.656], [5.07, 1.144, 6.752], [5.334, 5.141, 7.77], [5.431, 10.302, 13.544], [5.758, 9.041, 12.58], [5.652, 1.947, 10.419], [7.739, 5.885, 9.694], [7.746, 10.481, 6.139], [3.649, 1.097, 5.954], [9.071, 6.394, 5.906], [5.118, 5.131, 10.42], [5.49, 3.804, 12.511], [9.815, 1.931, 7.639], [0.899, 1.515, 5.539], [5.424, 1.263, 12.867], [9.45, 4.824, 7.968], [9.256, 0.728, 8.578], [8.181, 7.773, 8.066], [7.981, 8.925, 5.7], [3.501, 5.667, 12.53], [7.708, 2.463, 12.008], [8.751, 1.072, 5.422], [0.42, 7.702, 11.63], [7.177, 8.152, 10.58], [0.956, 3.056, 9.757], [3.424, 6.042, 17.784], [6.969, 9.084, 23.148], [5.166, 7.183, 18.075], [8.719, 6.5, 22.05], [5.216, 1.248, 22.047], [3.442, 4.626, 19.355], [5.216, 6.498, 22.051], [8.687, 6.236, 19.918], [7.006, 4.815, 19.453], [4.789, 0.454, 17.011], [6.55, 9.651, 16.495], [2.22, 0.014, 17.718], [1.715, 10.379, 23.518], [10.17, 3.618, 17.589], [10.472, 5.091, 21.57], [1.755, 6.228, 19.879], [10.468, 9.087, 23.149], [1.716, 6.498, 22.054], [10.464, 10.341, 21.565], [1.682, 3.743, 19.486], [10.086, 0.81, 17.588], [3.465, 10.336, 21.563], [10.468, 3.835, 23.151], [6.968, 2.361, 21.759], [1.715, 2.685, 23.575], [5.225, 6.202, 19.881], [8.773, 7.478, 18.221], [3.726, 3.177, 17.809], [8.735, 3.711, 19.719], [8.719, 7.936, 23.576], [1.708, 0.451, 15.224], [5.216, 10.377, 23.52], [7.184, 10.214, 19.56], [10.468, 7.617, 21.759], [6.329, 8.777, 18.59], [9.5, 9.789, 14.734], [8.715, 10.377, 23.524], [3.212, 10.253, 19.435], [8.718, 1.249, 22.049], [3.468, 9.084, 23.148], [0.064, 10.235, 19.408], [1.717, 7.938, 23.578], [5.177, 0.796, 19.769], [1.569, 8.929, 19.829], [6.969, 10.334, 21.564], [3.466, 7.611, 21.762], [8.809, 8.999, 19.601], [1.642, 1.005, 19.97], [3.7, 8.455, 18.706], [5.345, 2.181, 18.157], [10.467, 2.369, 21.756], [3.322, 9.863, 16.028], [10.492, 6.306, 17.925], [6.968, 7.611, 21.76], [8.714, 5.127, 23.521], [1.798, 7.565, 18.319], [8.813, 1.051, 19.89], [7.258, 0.754, 17.792], [5.217, 2.685, 23.573], [3.464, 5.084, 21.568], [0.012, 4.8, 19.388], [5.304, 3.629, 19.705], [6.965, 5.085, 21.565], [3.466, 2.362, 21.76], [5.215, 5.126, 23.523], [3.466, 3.833, 23.151], [8.719, 2.686, 23.577], [1.714, 1.25, 22.046], [6.581, 10.325, 14.681], [5.218, 7.936, 23.574], [6.968, 3.833, 23.149], [1.717, 5.128, 23.53], [2.244, 10.314, 11.593], [8.177, 8.035, 13.064], [2.05, 8.254, 16.251], [8.776, 2.32, 18.171], [0.207, 5.109, 15.982], [4.999, 8.3, 16.269], [3.349, 6.434, 15.432], [5.313, 8.644, 9.146], [7.017, 3.317, 17.801], [1.632, 2.264, 17.713], [10.367, 1.701, 12.161], [0.031, 8.77, 17.8], [0.328, 9.947, 16.187], [1.198, 2.257, 13.757], [8.083, 8.432, 16.63]]}, "structure_after_r2SCAN": {"cell_angstrom": [10.5, 10.5, 29.0], "elements": "Si O Si Si Si O O O O Si O O Si O O O O O Si O O Si O O Si Si O Si O Si O O O O Si O O Si O Si O O O Si Si O Si Si Si O Si O O O Si O O O O O O O O Si O O O O O Si O O O Hf Hf Hf Hf Hf Hf O Hf O Hf O O O O O Hf Hf O O O O Hf O O O Hf O O O O O Hf O O O O Hf Hf Hf Hf O O O O O O O O Hf O Hf O O O Hf O O O O Hf O O O O Hf O Hf O O Hf O Na O O Sn Na O Na Na O Na O O Sn Na O", "tags": "111101100011101111100011001001100010010001111001001111000110010000110111121221211111212122211222211112121211212212112211112112211122112222221222111111111111111", "positions_angstrom": [[9.091, 9.368, 13.245], [8.363, 10.485, 12.34], [6.754, 7.902, 12.193], [2.135, 7.022, 9.625], [8.864, 7.868, 6.581], [0.033, 9.006, 12.504], [0.756, 6.504, 12.627], [5.533, 2.681, 6.919], [7.373, 4.471, 6.279], [2.384, 2.802, 9.134], [3.804, 10.042, 14.057], [9.477, 4.328, 10.55], [4.99, 5.268, 12.033], [10.433, 10.126, 8.809], [4.305, 9.971, 10.528], [8.778, 1.212, 10.015], [9.724, 7.515, 10.459], [3.143, 1.706, 9.994], [8.282, 7.392, 9.69], [9.747, 3.645, 5.63], [7.304, 3.575, 8.723], [9.928, 2.061, 6.01], [6.048, 6.442, 12.432], [1.285, 5.679, 9.966], [4.35, 5.27, 9.038], [6.373, 3.944, 7.429], [1.869, 7.994, 10.918], [0.784, 9.171, 7.797], [3.167, 4.187, 8.919], [1.884, 5.344, 13.011], [1.347, 4.127, 12.058], [6.188, 0.344, 5.9], [8.029, 0.079, 7.745], [1.421, 7.861, 8.483], [0.596, 4.319, 10.638], [2.064, 2.247, 7.671], [4.922, 0.519, 8.252], [6.031, 2.368, 11.932], [10.311, 8.581, 6.66], [8.949, 4.845, 6.411], [3.718, 6.763, 9.118], [1.785, 4.984, 14.535], [6.648, 6.206, 17.955], [8.506, 4.544, 9.271], [4.541, 0.855, 9.854], [1.906, 10.106, 7.114], [2.13, 1.106, 6.538], [8.877, 1.409, 11.668], [5.07, 1.144, 6.752], [5.334, 5.141, 7.77], [5.318, 10.28, 13.534], [5.693, 9.012, 12.593], [5.621, 1.956, 10.406], [7.731, 5.887, 9.691], [7.746, 10.481, 6.139], [3.649, 1.097, 5.954], [9.071, 6.394, 5.906], [5.104, 5.12, 10.427], [5.424, 3.787, 12.517], [9.815, 1.931, 7.639], [0.899, 1.515, 5.539], [5.336, 1.235, 12.838], [9.45, 4.824, 7.968], [9.256, 0.728, 8.578], [8.181, 7.773, 8.066], [7.981, 8.925, 5.7], [3.466, 5.673, 12.532], [7.632, 2.446, 12.012], [8.751, 1.072, 5.422], [0.392, 7.718, 11.622], [7.131, 8.146, 10.573], [0.953, 3.056, 9.75], [3.061, 6.084, 17.801], [6.59, 9.092, 23.182], [4.809, 7.216, 18.115], [8.34, 6.508, 22.083], [4.838, 1.257, 22.08], [3.087, 4.659, 19.387], [4.838, 6.506, 22.084], [8.332, 6.242, 19.937], [6.649, 4.82, 19.484], [4.54, 0.564, 16.884], [6.277, 9.664, 16.521], [1.995, 0.072, 17.696], [1.337, 10.387, 23.551], [9.832, 3.62, 17.629], [10.093, 5.1, 21.604], [1.389, 6.253, 19.91], [10.09, 9.095, 23.183], [1.338, 6.507, 22.087], [10.086, 10.349, 21.598], [1.33, 3.772, 19.542], [9.796, 0.812, 17.628], [3.087, 10.344, 21.596], [10.09, 3.843, 23.184], [6.59, 2.37, 21.792], [1.337, 2.693, 23.608], [4.842, 6.221, 19.905], [8.439, 7.476, 18.232], [3.365, 3.226, 17.83], [8.376, 3.711, 19.743], [8.34, 7.944, 23.61], [1.498, 0.487, 15.19], [4.838, 10.385, 23.553], [6.81, 10.234, 19.593], [10.09, 7.625, 21.792], [5.967, 8.816, 18.589], [9.384, 9.711, 14.774], [8.337, 10.386, 23.557], [2.831, 10.265, 19.487], [8.34, 1.257, 22.082], [3.09, 9.093, 23.181], [-0.332, 10.229, 19.456], [1.339, 7.947, 23.611], [4.802, 0.806, 19.752], [1.209, 8.95, 19.845], [6.591, 10.343, 21.597], [3.088, 7.619, 21.795], [8.427, 9.005, 19.603], [1.254, 1.005, 19.986], [3.353, 8.481, 18.753], [4.978, 2.221, 18.15], [10.089, 2.377, 21.79], [3.105, 9.932, 15.983], [10.156, 6.305, 17.937], [6.59, 7.62, 21.793], [8.336, 5.135, 23.554], [1.459, 7.575, 18.352], [8.441, 1.062, 19.924], [6.965, 0.747, 17.812], [4.839, 2.693, 23.607], [3.085, 5.092, 21.601], [-0.349, 4.812, 19.421], [4.943, 3.644, 19.732], [6.587, 5.094, 21.599], [3.088, 2.37, 21.793], [4.837, 5.134, 23.557], [3.088, 3.841, 23.184], [8.341, 2.694, 23.61], [1.336, 1.259, 22.079], [6.42, 10.314, 14.702], [4.839, 7.944, 23.607], [6.589, 3.841, 23.182], [1.339, 5.136, 23.563], [2.55, 10.046, 11.985], [8.137, 8.023, 13.043], [1.729, 8.36, 16.263], [8.44, 2.319, 18.189], [0.003, 5.058, 15.976], [4.671, 8.35, 16.288], [3.082, 6.555, 15.484], [5.304, 8.651, 9.109], [6.668, 3.321, 17.836], [1.287, 2.287, 17.803], [10.271, 1.826, 12.21], [-0.288, 8.791, 17.838], [0.174, 9.965, 16.248], [1.173, 2.291, 13.758], [7.748, 8.392, 16.63]]}, "run_times": ["melt and quench of 2 cells with the learned potential PET-MAD, 64 runs (159 atoms): 3,221 to 5,228 s each on 4 vCPUs (AMD EPYC, Intel Xeon).", "r²SCAN relaxation, 124 runs (159 atoms): 97 to 925 s each on 16 vCPUs (AMD EPYC, Intel Xeon).", "HSE06 single point, 4 runs (159 atoms): 355 to 766 s each on 16 vCPUs (AMD EPYC, Intel Xeon)."]}